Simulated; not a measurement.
{"formula": "V6GaSi", "space_group": "Pm-3", "property": "relaxed structure and formation energy", "method": {"name": "r²SCAN", "program": "dft", "known_error": "On magnetic metals in our tests, it missed measured formation enthalpies by 0.08 eV per atom and volumes by 2% on average. Its competing phases and elements may have used any of our builds. Put on one zero, their energies agreed within 0.13 meV per atom in nine of ten, but about one magnetic run in fifty ended in another state."}, "notes": ["A learned potential took the relaxation's first steps, and DFT finished it. No distortion of lower symmetry was looked for, except any that an order of spins or orbitals brings, so the crystal may be unstable against one.", "The hull is built from a list of measured and predicted phases of these elements, in the same method. Most of those were relaxed by a learned potential and then loosely by DFT, which in a few left the potential's cell as it was.", "In our tests the cohesive energies of 22 transition metals missed by 0.4 eV per atom on average, and a compound carries its elements' errors in proportion.", "The states at the Fermi level are averaged over about 0.1 eV.", "The formation energy is relative to bcc V, α-Ga and diamond Si.", "Our list of phases has no other structure of this formula, so none was compared.", "The relaxed crystal is itself among the listed phases, one from the Materials Project."], "caution": "Some of these results are doubtful; see the notes after them.", "values": {"formation_energy_eV_per_atom": -0.366, "energy_above_hull_meV_per_atom": 27, "cohesive_energy_eV_per_atom": 4.81, "band_gap_eV": 0.0, "states_at_fermi_level_per_eV_per_atom": 1.01, "unenhanced_sommerfeld_coefficient_mJ_per_K2_per_mol_of_atoms": 2.38, "density_g_per_cm3": 6.39, "volume_Å3_per_atom": 13.11, "magnetic_order": "ferromagnetic", "kind_of_order_is_decided_in_this_method": true, "net_moment_μB_per_formula_unit": 2.33, "dimensions_of_bonding": 3, "is_polar": false, "nearest_neighbours_Å": {"V–V": 2.29, "V–Si": 2.62, "V–Ga": 2.65}, "neighbours": {"V": "10 V (1 at 2.29, 1 at 2.42 and 8 at 2.89 Å), 2 Si at 2.62 Å and 2 Ga at 2.65 Å", "Ga": "12 V at 2.65 Å [icosahedron]", "Si": "12 V at 2.62 Å [distorted icosahedron]"}, "lowest_mixture_of_other_formulas": [{"formula": "V3Ga", "space_group": "Fm-3m", "share_of_atoms": 0.5, "formation_energy_eV_per_atom": -0.278, "structure_is_from": "our own calculations"}, {"formula": "V3Si", "space_group": "Pm-3n", "share_of_atoms": 0.5, "formation_energy_eV_per_atom": -0.509, "structure_is_from": "the Materials Project"}], "energy_above_that_mixture_meV_per_atom": 27}, "structure": {"cell": {"a": 4.716}, "sites": [["V", "6f", 0.2567, 0, 0.5], ["Ga", "1a", 0, 0, 0], ["Si", "1b", 0.5, 0.5, 0.5]], "relaxed_in": "r²SCAN", "before_relaxation": {"source": "a calculated one from the Materials Project", "space_group": "Pm-3", "cell": {"a": 4.722}, "sites": [["V", "6f", 0.2563, 0, 0.5], ["Ga", "1a", 0, 0, 0], ["Si", "1b", 0.5, 0.5, 0.5]]}}, "notes_on_the_results": {"notes": ["DFT often gives a metal weak moments that the real one lacks, so this one's may not be real."]}, "run_times": {"relaxation_and_ground_state": ["The learned potential PET-OMat, first guess at the structure, which DFT may not use (8 atoms): 11 s on 4 vCPUs (AMD EPYC).", "r²SCAN single point, 7 runs (8 atoms): from 5 s (432 k-points, light settings) to 36 s (432 k-points, spin-polarised, light settings) on 4 vCPUs (AMD EPYC), summing to 1.9 min.", "r²SCAN single point, 4 runs (16 atoms, spin-polarised): from 8 s (6×6×6 k-mesh, light settings) to 25 s (432 k-points) on 16 vCPUs (AMD EPYC), summing to 59 s.", "r²SCAN relaxation, 3 runs (spin-polarised): from 10 s (8 atoms, 432 k-points, 4 steps) to 33 s (16 atoms, 180 k-points, 3 steps) on 16 vCPUs (AMD EPYC), summing to 71 s.", "r²SCAN single point with band energies (8 atoms, 864 k-points, bands at 121 k-points, spin-polarised): 11 s on 16 vCPUs (AMD EPYC).", "Together these used 46 vCPU-minutes."]}}